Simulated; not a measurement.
{"formula": "YbS", "space_group": "Fm-3m", "property": "the optical frequencies, with the atoms that move in each", "method": {"name": "lattice dynamics at Γ, starting from the crystal as relaxed in B3LYP", "program": "our DFT code", "run_in": "B3LYP", "as_run": ["Our DFT code calculated the vibrations at Γ by perturbation theory in B3LYP, for the relaxed crystal."], "in_general": "The harmonic frequencies at the zone centre of the primitive cell are calculated in the ground state's own method and magnetic order, for a metal or an insulator. They leave out the longitudinal shift, anharmonicity and the rest of the zone, so they can't show that a crystal is stable. Against 15 or more crystals' measurements, r²SCAN's and HSE06's highest frequency was typically 2 or 3% off, more if soft. Our DFT code gives the force constants, or VASP the forces on displaced atoms, from which our own scripts take them. The scripts impose the crystal's symmetry and the acoustic sum rule, and find the modes."}, "notes": ["Our DFT code calculated the vibrations at Γ by perturbation theory in B3LYP, for the relaxed crystal."], "structure": {"cell": {"a": 5.784}, "sites": [["Yb", "4a", 0, 0, 0], ["S", "4b", 0.5, 0.5, 0.5]], "relaxed_in": "B3LYP", "starting_structure": "a measured one from the Crystallography Open Database"}, "values": {"lowest_optical_vibration_at_Γ_in_cm⁻¹": 170, "highest_vibration_at_Γ_without_the_longitudinal_shift_in_cm⁻¹": 170}, "notes_on_the_results": {"notes": ["Optical vibrations at Γ in cm⁻¹: 170 (×3). Its kinetic energy is 84% S and 16% Yb.", "Each element's frequency in cm⁻¹, if one of its atoms moved in every primitive cell, all in step, with the other atoms held, as a root mean square over sites and directions: Yb 67 and S 156. The root mean square of all the frequencies at Γ, with the three acoustic ones as zero, is 120 cm⁻¹."]}, "run_times": {"this_calculation": ["Our DFT code, B3LYP DFPT Γ-point phonons with their ground state (2 atoms, 9×9×9 k-mesh): 2.4 min on 16 vCPUs (Intel Xeon)."]}}